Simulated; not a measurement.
{"formula": "KTl2CrBr6", "space_group": "R-3", "property": "Bader charges", "method": {"name": "r²SCAN+U+rVV10 (U = 1 eV on Cr), with Bader's analysis of the density", "program": "our DFT code", "known_error": "In our tests on over 100 crystals, our DFT code's and VASP's mean charges of an element differed by 0.01 e in the median, and by about 0.3 e at most, in perchlorates, where our DFT code's match a calculation with all the electrons."}, "notes": ["A Bader charge is not an oxidation state: in a salt it's usually smaller, and in an alloy it also counts how the atoms share the space.", "Our own script averages the atoms' charges, and gives any maximum of the density on a bond between two like atoms of a non-metal or metalloid to those atoms.", "The values leave out spin–orbit coupling.", "The remaining notes are on the crystal's structure and ground state.", "In our tests on five chlorides and bromides, the gap in r²SCAN with a U was up to 1.5 eV too narrow.", "r²SCAN+U+rVV10 can choose the wrong magnetic order, or give one to a crystal that really has none."], "caution": "The crystal's structure or ground state is in some doubt; see the notes after the results.", "structure": {"cell": {"a": 8.085, "c": 16.987}, "sites": [["K", "3a", 0, 0, 0], ["Tl", "6c", 0, 0, 0.2594], ["Cr", "3b", 0, 0, 0.5], ["Br", "18f", 0.0475, 0.2752, 0.5852]], "relaxed_in": "r²SCAN+U+rVV10 (U = 1 eV on Cr)", "starting_structure": "a calculated one from the Alexandria database"}, "values": {"mean_charges_e": {"K": 0.84, "Tl": 0.71, "Cr": 1.51, "Br": -0.63}, "mean_basin_volumes_Å3": {"K": 21.0, "Tl": 34.6, "Cr": 10.1, "Br": 36.7}}, "ground_state": {"method": "r²SCAN+U+rVV10", "program": "our DFT code", "energy_above_hull_meV_per_atom": 33, "magnetic_order": "ferromagnetic"}, "notes_on_the_results": {"notes": ["The remaining notes are on the crystal's structure and ground state.", "The crystal's relaxation moved far from the starting structure.", "The crystal's relaxation began in space group R3 with 10 atoms in the primitive cell, and ended within 0.03 Å of the higher symmetry of space group R-3.", "The spins lie 7.3 Å or more apart and hardly couple, so they would be paramagnetic at all but the lowest temperatures."]}, "run_times": {"this_property": ["Our DFT code, r²SCAN+U+rVV10 single point with Bader charges (10 atoms, 256 k-points, spin-polarised): 17 s on 16 vCPUs (AMD EPYC)."]}}